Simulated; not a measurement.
{"formula": "NaCaLaF6", "space_group": "P3", "property": "band gap", "method": {"name": "HSE06, without phonons or spin–orbit coupling, but for the values that name the coupling", "program": "dft"}, "notes": ["HSE06's band edges were sought on its k-mesh, at points where the ground state's bands lie at or near their edges, and where its own levels pointed to a narrower gap. So a place that symmetry doesn't fix is usually taken from those bands, and is only rough.", "Coordinates of k are in the reciprocal axes of the conventional cell."], "structure": {"cell": {"a": 6.055, "c": 3.758}, "sites": [["Na", "1a", 0, 0, 0], ["Ca", "1b", "1/3", "2/3", 0.2364], ["La", "1c", "2/3", "1/3", 0.7195], ["F", "3d", 0.0871, 0.7022, 0.7325], ["F", "3d", 0.3886, 0.0794, 0.2222]], "relaxed_in": "r²SCAN", "starting_structure": "a calculated one from the Materials Project"}, "values": {"band_gap_eV": 9.65, "gap_type": "indirect, but nearly direct", "valence_top_at": "near k = (0.5, 0, 0.41)", "conduction_bottom_at": "Γ", "least_direct_gap_eV": 9.67, "least_direct_gap_at": "Γ", "band_gap_with_spin_orbit_eV": 9.6}, "ground_state": {"method": "r²SCAN", "program": "dft", "energy_above_hull_meV_per_atom": 1, "band_gap_eV": 7.45, "magnetic_order": "none"}, "notes_on_the_results": {"notes": ["The gap with spin–orbit coupling is HSE06's, less the 0.05 eV that the coupling takes from the gap in r²SCAN on this structure."], "on_the_method": {"known_error": "In our tests on 19 halides to which it gave over 6 eV, HSE06 was 2 eV narrower than the measured gap on average."}}, "run_times": {"this_property": ["HSE06 single point with band energies (9 atoms, 36 k-points, bands at 5 k-points): 14 s on 16 vCPUs (Intel Xeon).", "r²SCAN+SOC single point with band energies (9 atoms, 72 k-points, with a search for the band edges over many further k-points): 12 s on 16 vCPUs (AMD EPYC).", "Together these used 6.9 vCPU-minutes.", "Of these, the runs added for a study of the band edges with spin–orbit coupling (methods run: r²SCAN+SOC) used 3.2 vCPU-minutes.", "A calculation may also rest on runs that weren't added for it."]}}